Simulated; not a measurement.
{"formula": "Cu(O2)F", "space_group": "Pmn2_1", "property": "magnetic ordering temperature, exchange couplings and magnons", "method": {"name": "r²SCAN linear response, with a classical Monte Carlo", "program": "The DFT code and UppASD 6.0.2"}, "notes": ["The spins are turned slightly, with all the electrons free to relax, and the energy is mapped on E = −Σ J e·e over pairs of unit vectors, so a positive J favours parallel spins.", "The magnons are from linear spin-wave theory without anisotropy.", "The Curie–Weiss temperature is much rougher than an ordering temperature, and can have the wrong sign where couplings compete.", "A coupling's neighbours are the number of such pairs that an atom of its first site has, on average.", "With the same couplings, quantum spins S would have mean-field and Curie–Weiss temperatures (S + 1)/S times as large as these classical ones.", "An element's sites are numbered as they come in the structure.", "The remaining notes are on the crystal's structure and ground state.", "r²SCAN can choose the wrong magnetic order, or give one to a crystal that really has none."], "caution": "The crystal's structure or ground state is in some doubt; see the notes after the results.", "structure": {"cell": {"a": 3.094, "b": 5.77, "c": 4.612}, "sites": [["Cu", "2a", 0, 0.206, 0], ["O", "2a", 0, 0.3977, 0.3384], ["O", "2a", 0, 0.622, 0.3078], ["F", "2a", 0, 0.9854, 0.6762]], "relaxed_in": "r²SCAN", "starting_structure": "a calculated one from the Alexandria database"}, "values": {"neel_temperature_K": 203, "mean_field_temperature_K": 312, "curie_weiss_temperature_K": -277, "model_keeps_the_order": true, "magnon_bandwidth_meV": 231, "fastest_magnon_speed_km_per_s": 90, "slowest_magnon_speed_km_per_s": 29, "mean_spins_with_what_they_induce_μB": {"Cu": 0.81}, "chief_couplings": [{"pair": "Cu–Cu", "distance_Å": 3.09, "neighbours": 2, "spins": "parallel", "J_meV": 0.47}, {"pair": "Cu–Cu", "distance_Å": 3.65, "neighbours": 4, "spins": "opposed", "J_meV": -0.05}, {"pair": "Cu–Cu", "distance_Å": 4.38, "neighbours": 4, "spins": "opposed", "J_meV": -16.9}, {"pair": "Cu–Cu", "distance_Å": 4.61, "neighbours": 2, "spins": "parallel", "J_meV": -0.6}, {"pair": "Cu–Cu", "distance_Å": 5.55, "neighbours": 4, "spins": "parallel", "J_meV": 1.8}, {"pair": "Cu–Cu", "distance_Å": 6.19, "neighbours": 2, "spins": "parallel", "J_meV": -2.7}, {"pair": "Cu–Cu", "distance_Å": 6.19, "neighbours": 4, "spins": "opposed", "J_meV": -1.2}]}, "ground_state": {"method": "r²SCAN", "program": "dft", "energy_above_hull_meV_per_atom": 138, "magnetic_order": "antiferromagnetic"}, "notes_on_the_results": {"notes": ["In this calculation it is an insulator, with a gap of 0.23 eV. That is judged on a k-mesh, between whose points so narrow a gap may close. The moments on O1 (0.23 μB) and O2 (0.37 μB) count as induced, and not as spins. Induced moments are by Hirshfeld's partitioning.", "All of one atom's couplings add up to: Cu +80.7 meV. In such a sum each counts as positive where it favours this order. The model fades them out between 7 and 14 Å, and each sum is of the faded ones, though the chief couplings are given whole. In the model, parallel spins lie 76 meV per spin above this order, with the structure held.", "In the model this order is stable against every small turn, so no spiral, canting or other order lies lower.", "The response is on a k-mesh of 378 points, with a smearing of 0.05 eV.", "On Cu, r²SCAN's magnons are probably too high, as Sr₂CuO₂Cl₂'s are by nearly half.", "The remaining notes are on the crystal's structure and ground state.", "Without a U, the gap in r²SCAN of a compound with moments on an open d shell can be several times too narrow."]}, "run_times": {"this_property": ["r²SCAN single point (8 atoms, 200 k-points, spin-polarised, light settings): 20 s on 4 vCPUs (Intel Xeon).", "r²SCAN single point with exchange couplings (8 atoms, 378 k-points, spin-polarised): 16 min on 4 vCPUs (Intel Xeon).", "UppASD, classical Heisenberg Monte Carlo temperature scan with the model's ground state and spin waves (2 spins and 270 couplings per cell, supercells of some thousands of spins): 4.2 min on 2 vCPUs (AMD EPYC).", "Together these used 72 vCPU-minutes."]}}